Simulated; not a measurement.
{"material": "amorphous SiO₂/largely crystalline HfO₂ with an oxide layer of 50% Ag and 50% Sr, at 10.9×10¹⁴ cations/cm²", "family": "thinner and thicker dipole layers between amorphous silica and largely crystalline hafnia", "design": {"dopant": "Ag", "codopant": "Sr", "share": 50, "cations": 12}, "added_cations_1e14_per_cm2": {"Ag": 5.44, "Sr": 5.44}, "method": "Learned potentials made this structure. NEP89 quenched the two films, and PET-MAD relaxed them, and then, with every mass set to 25 u, melted the middle of the stack at 5000 K, held it at 3200 K for 4.5 ps, cooled it to 1400 K in 9 ps and then to 100 K, and relaxed it. r²SCAN at 500 eV (PAW, Γ point, dipole correction) then relaxed it for up to 12 steps, towards 0.12 eV/Å. Atoms tagged 0 stayed where the potentials put them, and those tagged 2 moved as one body. The undoped stacks' and crystalline oxides' values were calculated beforehand in the DFT code, with the same PAW files. A threshold shift is the vacuum step of a blank, which is the same stack with a layer of HfO₂, less this stack's. The blank's layer has as many cations as this one. What HSE06 adds to the blank is taken from a blank with eight. No cell was tested for whether bonds still join the silica to the hafnia.", "check_against_measurements": "At this dose the method failed its check. With La, Al and Y, mean shifts from the blank were 0.37 V off, where predicting no shift gives 0.29, though the three came out in the measured order. From the stack with no layer, which wasn't the check's zero, they were 0.20 V off. The measured values were interpolated or scaled from other doses, and the other elements and quantities are unchecked at this one. No measured shift was compared for Ag. Measured with Sr alone, in other stacks: the most negative of five caps of unknown dose (Kirsch et al., Applied Physics Letters, 2008), whose shifts were 0.25 to 0.6 V in size (Sivasubramani et al., VLSI Symposium 2007).", "limits": "There is no silicon channel, gate metal or fixed charge, and the layer was put at the interface by hand. The potentials have no explicit long-range electrostatics. PET-MAD's energies favour large dipoles more than r²SCAN's do, so it probably exaggerates differences between layers. The slab's free faces can set its gap. The melt's height is fixed by an assumed volume for each oxide, which the added thickness mostly repeats.", "note": "This is one small glass. Its step scatters from glass to glass by 0.6 to 1.2 V, depending on the layer, so only the mean of many is a prediction. A state's shares are as the DFT code divides it among the atoms, and another division would give other shares.", "zero_of_the_shifts": "The blank only adds HfO₂ to HfO₂, which should shift nothing, yet its vacuum step lies 0.41 ± 0.05 V from that of the stack with no layer, for an unknown cause. So the zero of these shifts is unsure by about that much, and those from the blank were mostly more negative than the measured ones.", "threshold_shift_of_all_cells_V": {"mean": -1.502, "standard_error": 0.084, "cells": 121, "mean_from_the_stack_with_no_layer": -1.075}, "r2SCAN": {"vacuum_step_hafnia_less_silica_eV": 0.933, "slab_gap_eV": 1.147, "highest_filled_state_shares": {"Si": 0.0, "O": 0.56, "Hf": 0.01, "Sr": 0.02, "Ag": 0.41}, "lowest_empty_state_shares": {"Si": 0.04, "O": 0.39, "Hf": 0.0, "Sr": 0.01, "Ag": 0.56}, "threshold_shift_V": -2.386, "largest_force_left_eV_per_angstrom": 0.221, "dopants": {"Ag": {"effective_coordination_number": 3.25, "oxygen_bond_angstrom": 2.277, "share_of_its_oxygens_on_Si": 0.33, "share_of_its_oxygens_on_Hf": 0.72}, "Sr": {"effective_coordination_number": 4.69, "oxygen_bond_angstrom": 2.461, "share_of_its_oxygens_on_Si": 0.36, "share_of_its_oxygens_on_Hf": 0.64}}, "Si_O_Si_bridges": 44, "oxygens_on_one_Si": 8, "O_O_bonds": 0}, "structure_from_the_learned_potentials": {"cell_angstrom": [10.5, 10.5, 30.0], "elements": "Si O Si O O O O O O Si O O Si O O O Si O O O Si O O O Si O O O O O Si O Si Si Si Si Si Si O O O O O Si Si O O O Si O O Si O Si Si O O Si O Si O O O O Si O O O O O Si O O O O Hf O O O O Hf O O Hf O Hf Hf O O O O O Hf O Hf O Hf O Hf Hf Hf O Hf O Hf O Hf O Hf O O Hf O O Hf O Hf O O O O O O Hf Hf Hf Hf O O O O Hf O O O O O O O O O Hf O O O O Sr O O Sr O Sr O Ag Ag Sr Sr O Ag Ag Ag O Ag Sr O", "tags": "110101100111101110000000111110101111000111001001001010011001101110010001122221121222121211112112111212122211222112112211121112211222222211112212111111111111111111111", "positions_angstrom": [[7.785, 0.143, 14.093], [5.412, 2.967, 13.792], [9.562, 9.841, 6.565], [9.79, 10.158, 11.642], [8.583, 8.67, 5.957], [8.258, 1.422, 13.14], [1.392, 1.359, 11.881], [3.155, 3.699, 8.12], [9.185, 4.072, 5.86], [2.085, 5.241, 13.399], [3.629, 10.335, 10.227], [9.678, 7.513, 12.225], [6.844, 7.821, 9.73], [2.905, 9.26, 7.853], [7.871, 9.28, 13.165], [5.741, 3.581, 9.897], [2.545, 9.449, 9.41], [1.441, 1.63, 7.556], [7.373, 2.01, 6.04], [2.531, 6.176, 7.57], [7.741, 3.559, 6.491], [5.068, 5.57, 7.85], [2.299, 7.861, 5.63], [6.284, 1.317, 8.311], [0.86, 10.362, 11.424], [1.322, 3.03, 9.888], [7.991, 8.504, 10.611], [1.907, 3.915, 12.32], [5.639, 0.312, 11.751], [8.574, 0.166, 7.582], [4.884, 9.627, 11.083], [7.752, 3.458, 8.147], [2.672, 8.016, 11.839], [6.888, 2.59, 9.229], [6.166, 4.298, 13.375], [8.338, 2.554, 12.002], [7.122, 0.737, 7.055], [2.515, 6.272, 5.952], [0.587, 4.054, 7.576], [1.689, 9.255, 12.289], [1.133, 10.156, 9.817], [2.468, 7.964, 10.168], [2.121, 0.061, 5.652], [1.067, 1.28, 5.987], [5.433, 5.116, 10.501], [4.037, 5.784, 5.476], [10.129, 0.573, 5.653], [2.272, 6.583, 12.425], [3.575, 5.255, 8.404], [0.416, 9.106, 7.077], [6.643, 5.261, 14.545], [7.108, 8.424, 6.656], [7.609, 3.906, 12.547], [5.492, 5.781, 6.29], [1.964, 9.177, 6.527], [5.508, 8.68, 9.92], [3.888, 5.441, 9.991], [1.657, 3.068, 8.292], [7.347, 8.009, 8.216], [0.95, 2.895, 11.471], [6.539, 6.252, 10.133], [6.373, 9.893, 6.497], [4.179, 8.52, 12.117], [9.89, 3.083, 11.791], [8.839, 8.847, 11.95], [0.985, 2.749, 5.278], [1.237, 5.369, 5.404], [7.787, 2.143, 10.511], [6.233, 7.219, 6.024], [6.572, 4.59, 5.963], [0.334, 4.105, 5.975], [5.296, 4.938, 12.094], [3.821, 2.697, 17.322], [2.321, 8.111, 22.902], [0.558, 3.178, 24.717], [4.07, 6.998, 23.188], [5.816, 5.591, 22.703], [0.533, 1.538, 21.027], [2.28, 1.311, 19.109], [7.574, 0.371, 24.654], [5.973, 0.291, 20.601], [4.066, 3.182, 24.715], [0.565, 0.369, 24.659], [4.064, 1.747, 23.19], [9.222, 1.452, 19.023], [0.57, 6.995, 23.195], [9.177, 5.595, 20.51], [7.562, 3.181, 24.713], [6.368, 0.411, 14.77], [8.782, 6.616, 18.864], [2.058, 3.872, 19.335], [9.681, 3.984, 19.442], [9.312, 4.331, 24.29], [7.191, 8.356, 17.287], [5.78, 5.355, 20.533], [2.308, 0.334, 22.705], [9.321, 0.068, 20.509], [4.069, 4.2, 20.818], [4.09, 2.715, 19.288], [2.312, 4.33, 24.29], [2.123, 0.072, 20.656], [5.814, 2.862, 22.895], [9.075, 8.895, 16.695], [4.063, 5.622, 24.656], [0.56, 1.744, 23.188], [4.076, 8.43, 24.717], [7.416, 8.146, 19.344], [0.591, 6.318, 20.955], [5.815, 4.332, 24.284], [7.57, 8.431, 24.715], [5.821, 8.114, 22.893], [4.109, 7.812, 18.854], [0.625, 8.942, 16.831], [9.313, 5.591, 22.709], [2.457, 5.492, 20.503], [5.747, 3.982, 18.982], [9.323, 9.583, 24.286], [9.324, 8.112, 22.901], [0.791, 2.422, 17.112], [0.477, 9.465, 20.704], [2.851, 9.247, 19.378], [0.575, 8.427, 24.722], [7.484, 6.824, 21.075], [0.525, 2.52, 19.067], [7.624, 2.885, 19.238], [7.565, 1.747, 23.184], [5.823, 9.58, 24.285], [7.536, 4.31, 20.718], [2.719, 6.33, 18.676], [5.818, 0.338, 22.703], [7.561, 5.623, 24.662], [7.57, 6.998, 23.189], [4.067, 0.371, 24.658], [2.311, 2.859, 22.905], [9.319, 0.337, 22.698], [2.306, 5.586, 22.707], [7.624, 9.527, 20.877], [4.103, 1.246, 20.992], [4.053, 6.817, 20.964], [9.055, 7.155, 15.762], [0.564, 5.62, 24.667], [2.322, 9.58, 24.29], [7.581, 1.566, 21.045], [9.312, 2.865, 22.896], [3.966, 8.358, 16.909], [3.332, 5.065, 14.39], [2.203, 4.348, 16.774], [5.926, 1.507, 18.99], [0.753, 5.365, 14.287], [7.297, 5.822, 16.967], [5.858, 6.64, 18.935], [8.955, 5.877, 13.784], [7.761, 3.34, 17.282], [0.253, 7.086, 10.359], [9.255, 1.952, 16.346], [2.377, 0.025, 17.109], [4.224, 2.149, 11.965], [8.868, 10.412, 15.31], [5.507, 9.428, 15.97], [3.749, 6.86, 15.477], [0.929, 7.204, 15.595], [9.038, 9.338, 18.762], [0.641, 7.828, 18.925], [5.859, 2.38, 16.149], [5.548, 9.171, 19.514]]}, "structure_after_r2SCAN": {"cell_angstrom": [10.5, 10.5, 30.0], "elements": "Si O Si O O O O O O Si O O Si O O O Si O O O Si O O O Si O O O O O Si O Si Si Si Si Si Si O O O O O Si Si O O O Si O O Si O Si Si O O Si O Si O O O O Si O O O O O Si O O O O Hf O O O O Hf O O Hf O Hf Hf O O O O O Hf O Hf O Hf O Hf Hf Hf O Hf O Hf O Hf O Hf O O Hf O O Hf O Hf O O O O O O Hf Hf Hf Hf O O O O Hf O O O O O O O O O Hf O O O O Sr O O Sr O Sr O Ag Ag Sr Sr O Ag Ag Ag O Ag Sr O", "tags": "110101100111101110000000111110101111000111001001001010011001101110010001122221121222121211112112111212122211222112112211121112211222222211112212111111111111111111111", "positions_angstrom": [[7.489, 0.161, 13.885], [5.638, 3.111, 14.031], [9.562, 9.841, 6.565], [9.776, 10.135, 11.628], [8.583, 8.67, 5.957], [8.116, 1.431, 13.031], [1.395, 1.318, 11.878], [3.155, 3.699, 8.12], [9.185, 4.072, 5.86], [2.148, 5.203, 13.348], [3.638, 10.313, 10.162], [9.719, 7.549, 12.272], [6.85, 7.744, 9.723], [2.905, 9.26, 7.853], [7.746, 9.281, 13.024], [5.725, 3.592, 9.81], [2.534, 9.426, 9.41], [1.441, 1.63, 7.556], [7.373, 2.01, 6.04], [2.531, 6.176, 7.57], [7.741, 3.559, 6.491], [5.068, 5.57, 7.85], [2.299, 7.861, 5.63], [6.284, 1.317, 8.311], [0.847, 10.334, 11.42], [1.289, 3.009, 9.868], [8.043, 8.374, 10.574], [1.901, 3.897, 12.292], [5.75, 0.327, 11.523], [8.574, 0.166, 7.582], [4.916, 9.635, 10.972], [7.752, 3.458, 8.147], [2.714, 8.02, 11.829], [6.863, 2.595, 9.219], [6.218, 4.404, 13.337], [8.327, 2.585, 11.941], [7.122, 0.737, 7.055], [2.515, 6.272, 5.952], [0.587, 4.054, 7.576], [1.7, 9.239, 12.279], [1.118, 10.118, 9.811], [2.477, 7.946, 10.165], [2.121, 0.061, 5.652], [1.067, 1.28, 5.987], [5.398, 5.054, 10.492], [4.037, 5.784, 5.476], [10.129, 0.573, 5.653], [2.345, 6.578, 12.407], [3.575, 5.255, 8.404], [0.416, 9.106, 7.077], [6.68, 5.594, 14.266], [7.108, 8.424, 6.656], [7.625, 3.952, 12.464], [5.492, 5.781, 6.29], [1.964, 9.177, 6.527], [5.51, 8.602, 9.879], [3.87, 5.456, 9.979], [1.657, 3.068, 8.292], [7.347, 8.009, 8.216], [0.974, 2.858, 11.46], [6.523, 6.19, 10.119], [6.373, 9.893, 6.497], [4.2, 8.604, 12.09], [9.907, 3.036, 11.787], [8.823, 8.824, 11.924], [0.985, 2.749, 5.278], [1.237, 5.369, 5.404], [7.823, 2.171, 10.446], [6.233, 7.219, 6.024], [6.572, 4.59, 5.963], [0.334, 4.105, 5.975], [5.249, 4.847, 12.067], [3.633, 2.505, 17.091], [2.098, 8.01, 22.63], [0.335, 3.077, 24.445], [3.847, 6.897, 22.917], [5.593, 5.49, 22.431], [0.304, 1.431, 20.746], [2.045, 1.204, 18.862], [7.352, 0.27, 24.382], [5.764, 0.182, 20.334], [3.843, 3.081, 24.443], [0.342, 0.268, 24.388], [3.841, 1.646, 22.918], [9.019, 1.341, 18.719], [0.347, 6.894, 22.923], [8.973, 5.507, 20.263], [7.339, 3.08, 24.441], [5.948, 0.384, 14.315], [8.572, 6.508, 18.613], [1.864, 3.755, 19.086], [9.485, 3.862, 19.255], [9.09, 4.229, 24.018], [6.963, 8.307, 17.034], [5.559, 5.253, 20.28], [2.086, 0.233, 22.433], [9.118, -0.03, 20.248], [3.838, 4.108, 20.582], [3.835, 2.611, 19.092], [2.089, 4.229, 24.018], [1.885, -0.047, 20.402], [5.591, 2.761, 22.623], [8.868, 8.915, 16.486], [3.84, 5.52, 24.384], [0.337, 1.643, 22.916], [3.854, 8.329, 24.445], [7.195, 8.044, 19.099], [0.378, 6.226, 20.687], [5.592, 4.23, 24.012], [7.347, 8.329, 24.443], [5.598, 8.013, 22.622], [3.897, 7.708, 18.614], [0.394, 9.157, 16.478], [9.09, 5.489, 22.437], [2.23, 5.398, 20.247], [5.527, 3.827, 18.783], [9.1, 9.482, 24.014], [9.101, 8.011, 22.63], [0.654, 2.383, 16.83], [0.254, 9.352, 20.449], [2.637, 9.139, 19.128], [0.352, 8.326, 24.45], [7.254, 6.733, 20.802], [0.315, 2.407, 18.784], [7.458, 2.805, 19.061], [7.343, 1.645, 22.912], [5.6, 9.479, 24.013], [7.325, 4.232, 20.495], [2.5, 6.22, 18.398], [5.595, 0.237, 22.431], [7.338, 5.522, 24.39], [7.347, 6.896, 22.917], [3.844, 0.27, 24.386], [2.088, 2.757, 22.633], [9.096, 0.236, 22.427], [2.084, 5.485, 22.435], [7.413, 9.439, 20.603], [3.892, 1.16, 20.705], [3.828, 6.715, 20.678], [8.977, 7.164, 15.614], [0.341, 5.518, 24.395], [2.099, 9.479, 24.018], [7.377, 1.473, 20.774], [9.089, 2.764, 22.625], [3.764, 8.317, 16.679], [3.42, 4.938, 14.273], [2.086, 4.298, 16.581], [5.765, 1.365, 18.709], [0.854, 5.358, 14.281], [7.146, 5.777, 16.716], [5.644, 6.522, 18.655], [9.056, 5.814, 13.73], [7.579, 3.326, 17.103], [0.294, 6.992, 10.475], [9.127, 2.143, 16.041], [2.276, -0.012, 16.873], [4.343, 1.664, 12.838], [8.383, 10.502, 15.236], [5.402, 9.266, 15.654], [3.777, 6.761, 15.315], [0.927, 7.315, 15.475], [8.857, 9.201, 18.527], [0.451, 7.72, 18.544], [5.792, 2.07, 16.251], [5.321, 9.052, 19.288]]}, "run_times": ["melt and quench of 2 cells with the learned potential PET-MAD, 64 runs (165 atoms): 2,866 to 7,043 s each on 4 vCPUs (AMD EPYC, Intel Xeon).", "r²SCAN relaxation, 124 runs (165 atoms): 115 to 1,288 s each on 16 vCPUs (AMD EPYC, Intel Xeon).", "HSE06 single point, 4 runs (165 atoms): 513 to 999 s each on 16 vCPUs (AMD EPYC, Intel Xeon)."]}